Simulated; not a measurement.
{"formula": "Au2InSnBi", "space_group": "C2/m", "property": "relaxed structure and formation energy", "method": {"name": "r²SCAN+rVV10", "program": "dft"}, "notes": ["The values with spin–orbit coupling rest on a further run, with no atom moved. All the others leave it out.", "The hull is built from a list of measured and predicted phases of these elements, in the same method. Most of those were relaxed by a learned potential and then loosely by DFT, which in a few left the potential's cell as it was.", "In our tests the cohesive energies of 22 transition metals missed by 0.4 eV per atom on average, and a compound carries its elements' errors in proportion.", "Without spin–orbit coupling, which lowers free atoms of Tl, Pb, Bi and Po, the cohesive energy is too high.", "The states at the Fermi level are averaged over about 0.1 eV.", "A label such as Au1 counts that element's sites, in the structure's order.", "Our list of phases has no other structure of this formula, so none was compared."], "values": {"formation_energy_eV_per_atom": -0.09, "energy_above_hull_meV_per_atom": 76, "cohesive_energy_eV_per_atom": 3.35, "band_gap_eV": 0.0, "states_at_fermi_level_per_eV_per_atom": 0.39, "unenhanced_sommerfeld_coefficient_mJ_per_K2_per_mol_of_atoms": 0.93, "density_g_per_cm3": 11.19, "volume_Å3_per_atom": 24.82, "magnetic_order": "none", "formation_energy_with_spin_orbit_eV_per_atom": -0.087, "band_gap_with_spin_orbit_eV": 0.0, "states_at_fermi_level_with_spin_orbit_per_eV_per_atom": 0.4, "dimensions_of_bonding": 3, "is_polar": false, "nearest_neighbours_Å": {"Au–Sn": 2.76, "Au–In": 2.8, "Au–Bi": 2.96}, "neighbours": {"Au1": "3 Sn (2 at 2.80 and 1 at 2.83 Å), 2 In at 2.86 and 2.88 Å and 2 Bi at 2.96 Å", "Au2": "1 Sn at 2.76 Å, 3 In (2 at 2.80 and 1 at 2.82 Å), 2 Bi at 3.00 Å and 2 Au at 3.18 Å", "In": "5 Au at 2.80 to 2.88 Å, 1 In at 3.00 Å and 2 Sn at 3.40 Å", "Sn": "4 Au (1 at 2.76, 2 at 2.80 and 1 at 2.83 Å), 2 In at 3.40 Å, 2 Sn at 3.52 Å and 1 Bi at 3.57 Å", "Bi": "4 Au (2 at 2.96 and 2 at 3.00 Å), 1 Bi at 3.19 Å and 1 Sn at 3.57 Å"}, "shortest_distances_of_other_pairs_Å": {"In–Bi": 3.63}, "lowest_mixture_of_other_formulas": [{"formula": "Au2InSn", "space_group": "P2_1/m", "share_of_atoms": 0.8, "formation_energy_eV_per_atom": -0.207, "structure_is_from": "Alexandria"}, {"formula": "Bi", "share_of_atoms": 0.2}], "energy_above_that_mixture_meV_per_atom": 76}, "structure": {"cell": {"a": 13.769, "b": 4.435, "c": 10.366, "beta": 128.35}, "sites": [["Au", "4i", 0.0915, 0, 0.2917], ["Au", "4i", 0.2193, 0, 0.8693], ["In", "4i", 0.1273, 0, 0.0477], ["Sn", "4i", 0.2594, 0, 0.6395], ["Bi", "4i", 0.4637, 0, 0.3211]], "relaxed_in": "r²SCAN+rVV10", "before_relaxation": {"source": "a calculated one from the Alexandria database", "space_group": "C2/m", "cell": {"a": 13.822, "b": 4.554, "c": 10.61, "beta": 128.7}, "sites": [["Au", "4i", 0.0879, 0, 0.2858], ["Au", "4i", 0.2118, 0, 0.86], ["In", "4i", 0.1339, 0, 0.0544], ["Sn", "4i", 0.2576, 0, 0.6353], ["Bi", "4i", 0.4674, 0, 0.3262]]}}, "notes_on_the_results": {"notes": ["DFT reaches this structure both by itself and after a learned potential has taken the relaxation's first steps. No distortion of lower symmetry was looked for, except any that an order of spins or orbitals brings, so the crystal may be unstable against one.", "The formation energy is relative to fcc Au, fcc In, grey Sn and rhombohedral Bi.", "No lower state came from starting with parallel or opposed spins."], "on_the_method": {"known_error": "On compounds with a large volume per atom in our tests, it missed measured formation enthalpies by 0.06 eV per atom and volumes by 1.7% on average. Its competing phases and elements may have used any of our builds. Put on one zero, their energies agreed within 0.13 meV per atom in nine of ten, but about one magnetic run in fifty ended in another state."}}, "run_times": {"relaxation_and_ground_state": ["The learned potential PET-MAD, first guess at the structure, which DFT may not use (10 atoms): 14 s on 4 vCPUs (AMD EPYC).", "r²SCAN+rVV10 single point, 3 runs (10 atoms): from 15 s (45 k-points, spin-polarised) to 19 s (48 k-points, spin-polarised) on 4 vCPUs (AMD EPYC), summing to 50 s.", "r²SCAN+rVV10 single point, 11 runs: from 7 s (10 atoms, 192 k-points, light settings) to 36 s (20 atoms, 96 k-points, spin-polarised, light settings) on 16 vCPUs (AMD EPYC), summing to 2.9 min.", "r²SCAN+rVV10 relaxation, 2 runs (10 atoms): 12 s (60 k-points, 7 steps) and 24 s (180 k-points, 8 steps) on 16 vCPUs (AMD EPYC).", "r²SCAN+rVV10 single point with band energies (10 atoms, 180 k-points, bands at 270 k-points): 20 s on 16 vCPUs (AMD EPYC).", "r²SCAN+rVV10 single point with density of states (10 atoms, 81 k-points, 648-point k-mesh for the density of states): 14 s on 16 vCPUs (AMD EPYC).", "r²SCAN+rVV10+SOC single point with density of states (10 atoms, 81 k-points, 648-point k-mesh for the density of states): 51 s on 16 vCPUs (AMD EPYC).", "Together these used 82 vCPU-minutes."]}}